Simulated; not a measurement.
{"formula": "Al2S3", "space_group": "I4_1/amd", "property": "point defect", "of": {"defect": "F on S's site", "site": ["S", "16h", 0, 0.013, 0.078]}, "method": {"name": "HSE06 supercell at one k-point, with the atoms held where r²SCAN left them after a search in PBEsol, and corrected for its size", "program": "VASP 6.6.1, with our DFT code for the band gap and the permittivities, and pydefect 0.10.1 for the correction"}, "notes": ["Only the nearest neighbours are listed, so longer bonds may be left out.", "The remaining notes are on the crystal's structure and ground state.", "The gap in r²SCAN is typically 20 to 30% too narrow, by our tests."], "caution": "Some of these results are doubtful; see the notes after them.", "values": {"host_band_gap_eV": 2.59, "stable_charges": [1, 0], "transition_levels": [{"charges": "+1/0", "above_valence_band_eV": 2.54, "below_conduction_band_eV": 0.05, "kind": "shallow donor"}]}, "structure": {"origin_choice": 2, "cell": {"a": 7.049, "c": 29.966}, "sites": [["Al", "8c", 0, 0, 0], ["Al", "8e", 0, 0.25, 0.2047], ["Al", "16h", 0, 0.0204, 0.6683], ["S", "16h", 0, 0.0072, 0.7496], ["S", "16h", 0, 0.013, 0.078], ["S", "16h", 0, 0.0192, 0.4131]], "relaxed_in": "r²SCAN", "starting_structure": "a calculated one from the Materials Project"}, "ground_state": {"method": "r²SCAN", "program": "our DFT code", "energy_above_hull_meV_per_atom": 0, "magnetic_order": "none"}, "notes_on_the_results": {"notes": ["Charges from +1 to −1 were calculated, in a supercell of 80 atoms whose images lie 10.0 Å apart. There, at one mean-value k-point, away from Γ, VASP relaxed eleven defect structures with PBEsol, and then, with r²SCAN, the best at each charge that the defect held. A relaxation stops, often at its first step in the second functional, once it is predicted to gain under 4 meV more in the first or 8 meV in the second, and that gain is counted. One that runs out of steps may have up to 50 meV left. The size correction (after Kumagai and Oba) uses a static permittivity of 10.2 to 10.7 by axis. Of three sites it is on the one that is lowest at a charge of +1, by 0.37 and 0.41 eV in PBEsol. Its other charges were started only there, and on another site its levels may differ.", "VASP then ran HSE06 on two of the defect's structures and on the perfect cell, with the atoms held. Those are the states that were stable in r²SCAN or might become so, and the hybrid hasn't tested any other charge. The valence-band top is the perfect cell's highest level, moved by r²SCAN's step from its k-point to the true top, and the gap of 2.6 eV is HSE06's by our DFT code.", "As the Fermi level rises through the gap, the defect's charge goes from +1 to 0. (+1/0) is shallow: no deeper state of its electron was found, and a hydrogen-like model with a calculated band mass of 0.39 free-electron masses binds it by roughly 0.048 eV. No negative state was found to be stable in the gap.", "Counting from the valence-band top, the study from r²SCAN's energies, in the same gap, has (+1/0) shallow, about 0.048 eV from the conduction-band bottom by a hydrogen-like model.", "At a charge of +1, it has 3 Al at 1.91 to 2.31 Å, where S had 3 Al at 2.33 Å, and lies 0.6 Å off the site.", "In HSE06 some of the charge is in a band at a charge of 0, so that state is left out.", "At a charge of −1 the extra electrons spread widely from each of the search's usual starting structures that settled in PBEsol, whose conduction band lies too low. So three distorted starting structures were relaxed again at a k-point where that band lies 0.58 eV higher. The lowest structure that kept those electrons localised was relaxed in r²SCAN at the usual k-point, and kept them there too.", "These further numbers aren't settled. A state at a charge of 0 isn't counted, since some of the charge is in a band. If it is counted, then by HSE06's own states, at +1 and 0, (+1/0) lies 0.17 eV inside the conduction band. The energy of so spread an electron depends on the cell. At its one k-point, the perfect crystal's lowest empty level lies 0.44 eV above the conduction-band bottom, and the electron gains up to 0.09 eV by exchange with itself.", "A shallow level's depth isn't the hybrid's own, since the model takes its mass and permittivity from the study in r²SCAN. HSE06 often makes so wide a gap too narrow, by a few tenths of an eV or, in the widest, by over 2 eV, so levels may lie further from one edge or both than is given, and one just inside the true gap may be missed."], "on_the_method": {"known_error": "Twenty donors' levels were 0.13 eV from measured ones on average, but the eight deeper than 0.1 eV were 0.3 off and the worst 1.2."}}, "run_times": {"this_property": ["Our DFT code, r²SCAN single point (40 atoms, 25 k-points): 17 s on 4 vCPUs (AMD EPYC).", "Our DFT code, HSE06 single point with band energies (40 atoms, 25 k-points, bands at 1 k-point): 2.5 min on 32 vCPUs (AMD EPYC).", "Our DFT code, r²SCAN single point with band energies (40 atoms, 25 k-points, bands at 4 k-points): 9 s on 16 vCPUs (AMD EPYC).", "Our DFT code, r²SCAN DFPT Γ-point phonons, permittivity and Born charges with their ground state (40 atoms, 25 k-points, further k-points of its own for the field's response): 2.0 min on 16 vCPUs (AMD EPYC).", "pydefect, finite-size charge corrections, 12 runs: 2 to 3 s each on 4 vCPUs, summing to 31 s.", "Its runs, timed or not, include those on the perfect crystal, and the semilocal search for the defect's structures."]}}